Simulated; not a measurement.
{"material": "Pm-3m SrTl(110) on Cmcm YSi(010)", "family": "joints between two conductors", "design": {"substrate": "YSi", "film": "SrTl", "fit": 1}, "method": "One abrupt interface between two stoichiometric slabs in vacuum, at 0 K, with the film strained to the substrate. Indices are on the axes of each space group's standard setting. Each crystal was relaxed beforehand in r²SCAN+rVV10 in VASP. The learned potential PET-MAD ranked its faces and endings, and with D3 chose the arrangement, and but for magnetic metals and some other magnets set the film's thinning and inner displacements and each slab's far face, which DFT holds as they are. r²SCAN+rVV10 in our DFT code (PAW, 480 eV, dipole correction) relaxed up to 6 Å on each side of the interface, and the same atoms of each slab alone, for up to three pairs of endings. The values are those of the pair with the highest work of separation less the cost of its two cuts, which is the potential's less what the bare slabs gain in DFT.", "check_against_measurements": {"summary": "The works were compared with published values for 30 pairs. The 6 pairs of solid elements, whose values rest on estimated surface energies, were 0.27 J/m² off (root mean square), but the 24 of a metal on a carbide, nitride or boride, mostly measured as liquid drops and then raised by 28% (the median by which the solid metals' calculated surface energies exceed their liquids' measured surface tensions), were 1.3 J/m² too high on average, and their differences hardly beat predicting none (1.15 against 1.26 J/m²). The work functions of 41 faces, nearly all of elements, were 0.31 eV off, and 0.11 eV too low on average. Works between other compounds, and the distance, are unchecked. About a fifth of the library was added after this comparison: most of its magnets, ordered alloys and semimetals, every crystal of over 24 atoms, and those with Pr, Nd or a noble gas.", "properties": {"work of separation": {"bar": "missed, with an error in a change of 1.18 J/m², against a bar of 0.45 and 1.44 for predicting no change", "least_change_taken_as_resolved": "1.45 J/m²"}, "contact potential": {"bar": "missed, with an error in a change of 0.41 eV, against a bar of 0.30 and 0.82 for predicting no change", "least_change_taken_as_resolved": "0.45 eV"}}}, "warnings": ["Nothing tests how far the two crystals would react in time, or whether this interface could be grown. Other faces, endings or oxygen contents can give very different values."], "caution": "Some of these results are doubtful; see the notes after them.", "substrate": {"formula": "YSi", "space_group": "Cmcm", "lattice_lengths_A": [4.276, 10.526, 3.837], "face": "(010)", "cells_in_the_ending": 1, "outer_planes_before_relaxing": "Y, Si at 0.7 Å, Si at 2.3 Å, Y at 3.0 Å", "on_the_relaxed_bare_face": "each element's outermost atom lies at a depth of 0.0 Å for Y and 0.6 Å for Si", "bare_work_function_eV": 2.48}, "film": {"formula": "SrTl", "space_group": "Pm-3m", "lattice_lengths_A": [4.033, 4.033, 4.033], "face": "(110)", "cells_in_the_ending": 1, "outer_planes_before_relaxing": "SrTl, SrTl at 2.9 Å", "on_the_relaxed_bare_face": "each element's outermost atom lies at a depth of 0.0 Å for Sr and 0.2 Å for Tl", "note": "The lattice lengths are the unstrained crystal's, and the bare levels the strained film's.", "bare_work_function_eV": 3.18}, "fit": "5 cells of SrTl(110) on 7 of YSi(010), with [1-10] along [101], in 114.9 Å² and 134 atoms; the film is strained by +1.9% and −2.0% in the plane and +0.4% along its normal", "values": {"work_of_separation_J_per_m2": 1.19, "shortest_distance_across_A": 2.95, "contact_potential_eV": 0.7}, "standard_errors": {}, "definitions": {"work_of_separation_J_per_m2": "The energy to part the interface into two relaxed slabs, with the film still strained.", "shortest_distance_across_A": "The shortest distance between an atom of the substrate and one of the film.", "contact_potential_eV": "The film's work function less the substrate's, on the bare faces that join."}, "search": ["the learned potential PET-MAD, with D3's dispersion, relaxed 32 placings, and has a work of separation of 1.30 J/m² for this one", "YSi ends, before relaxing and in one cell of its face, in Y, Si at 0.7 Å, Si at 2.3 Å, Y at 3.0 Å", "SrTl ends, before relaxing and in one cell of its face, in SrTl, SrTl at 2.9 Å"], "other_endings": [], "bonding": "shortest distance across 2.95 Å (Tl–Si, the film's atom first); contacts within 1.17 times their covalent radii and 0.7 Å of both atoms' shortest: Tl–Si 2.6 per nm² at 2.95–2.96 Å, Tl–Y 7.8 per nm² at 3.10–3.57 Å, Sr–Si 0.9 per nm² at 3.46 Å, Sr–Y 6.1 per nm² at 3.52–3.86 Å", "structure": {"cell_A": [[3.837, 4.276, 0.0], [-15.347, 12.829, 0.0], [0.0, 0.0, 40.96]], "symbols": "Y Si Si Y Y Si Si Y Y Si Si Y Y Si Si Y Y Si Si Y Y Si Si Y Y Si Si Y Y Si Si Y Y Si Si Y Y Si Si Y Y Si Si Y Y Si Si Y Y Si Si Y Y Si Si Y Y Si Si Y Y Si Si Y Y Si Si Y Y Si Si Y Y Si Si Y Y Si Si Y Y Si Si Y Sr Tl Sr Tl Sr Tl Sr Tl Sr Tl Sr Tl Sr Tl Sr Tl Sr Tl Sr Tl Sr Tl Sr Tl Sr Tl Sr Tl Sr Tl Sr Tl Sr Tl Sr Tl Sr Tl Sr Tl Sr Tl Sr Tl Sr Tl Sr Tl Sr Tl", "substrate_atoms": 84, "positions_from_the_learned_potential_A": [[-8.64, 12.83, 6.56], [-10.56, 14.97, 7.16], [-12.48, 10.69, 8.74], [-14.39, 12.83, 9.45], [-12.47, 10.69, 11.74], [-10.55, 12.83, 12.42], [-12.47, 12.83, 14.02], [-10.55, 14.97, 14.7], [-8.58, 12.87, 17.0], [-10.54, 15.0, 17.69], [-12.43, 10.74, 19.21], [-14.35, 12.87, 20.05], [-4.8, 8.56, 6.56], [-6.72, 10.69, 7.16], [-4.8, 10.69, 8.74], [-6.72, 12.83, 9.45], [-4.8, 10.69, 11.74], [-6.71, 8.55, 12.42], [-8.63, 8.55, 14.02], [-6.71, 10.69, 14.7], [-4.84, 8.52, 16.99], [-6.71, 10.7, 17.69], [-4.83, 10.64, 19.25], [-6.61, 12.91, 20.0], [-8.64, 8.56, 6.56], [-10.56, 10.69, 7.16], [-8.64, 10.69, 8.74], [-10.55, 12.83, 9.45], [-8.63, 10.69, 11.74], [-6.71, 12.83, 12.42], [-8.63, 12.83, 14.02], [-10.55, 10.69, 14.7], [-8.63, 8.56, 17.02], [-10.5, 10.73, 17.68], [-8.55, 10.75, 19.27], [-10.47, 12.83, 19.87], [-0.97, 4.28, 6.56], [-2.89, 6.42, 7.16], [-0.96, 6.42, 8.74], [-2.88, 8.55, 9.45], [-0.96, 6.41, 11.74], [-2.88, 4.28, 12.42], [-4.8, 4.28, 14.02], [-2.88, 6.41, 14.7], [-0.98, 4.25, 17.0], [-2.91, 6.38, 17.66], [-1.03, 6.39, 19.25], [-2.93, 8.5, 19.88], [-4.8, 4.28, 6.56], [-6.72, 6.42, 7.16], [-4.8, 6.42, 8.74], [-6.72, 8.55, 9.45], [-4.8, 6.41, 11.74], [-2.88, 8.55, 12.42], [-4.8, 8.55, 14.02], [-6.71, 6.41, 14.7], [-4.83, 4.25, 16.98], [-6.77, 6.38, 17.66], [-4.85, 6.38, 19.18], [-6.77, 8.47, 19.99], [-12.48, 12.83, 6.56], [0.95, 2.14, 7.16], [-12.48, 14.97, 8.74], [0.96, 4.28, 9.45], [-12.47, 14.97, 11.74], [-14.39, 12.83, 12.42], [2.88, 4.28, 14.02], [0.96, 2.14, 14.7], [-12.45, 12.85, 17.01], [0.99, 2.15, 17.71], [-12.42, 14.99, 19.31], [0.92, 4.3, 19.93], [2.87, 4.28, 6.56], [0.95, 6.42, 7.16], [-0.96, 2.14, 8.74], [-2.88, 4.28, 9.45], [-0.96, 2.14, 11.74], [0.96, 4.28, 12.42], [-0.96, 4.28, 14.02], [0.96, 6.41, 14.7], [2.89, 4.29, 17.02], [0.92, 6.41, 17.69], [-0.97, 2.14, 19.2], [-2.97, 4.26, 19.96], [-8.03, 11.69, 34.4], [-11.48, 10.84, 34.21], [-9.95, 9.55, 31.41], [-9.57, 12.97, 31.57], [-8.03, 11.69, 28.6], [-11.49, 10.83, 28.6], [-10.03, 9.48, 25.69], [-9.65, 12.91, 25.8], [-8.35, 11.55, 22.84], [-11.84, 10.78, 22.16], [-11.1, 14.26, 34.4], [-14.55, 13.4, 34.21], [-13.02, 12.11, 31.41], [-12.64, 15.53, 31.57], [-11.1, 14.25, 28.6], [-14.56, 13.4, 28.6], [-13.02, 12.06, 25.72], [-12.53, 15.48, 25.94], [-11.34, 14.28, 22.96], [-14.68, 13.37, 23.11], [1.18, 3.99, 34.4], [-2.27, 3.14, 34.21], [-0.74, 1.85, 31.41], [-0.36, 5.27, 31.57], [1.18, 3.99, 28.6], [-2.28, 3.13, 28.6], [-0.76, 1.89, 25.86], [-0.41, 5.42, 25.85], [1.24, 3.91, 23.4], [-1.53, 2.56, 22.09], [-1.89, 6.56, 34.4], [-5.34, 5.71, 34.21], [-3.81, 4.41, 31.41], [-3.43, 7.84, 31.57], [-1.89, 6.55, 28.6], [-5.35, 5.7, 28.6], [-3.74, 4.52, 25.6], [-3.24, 7.87, 25.76], [-1.45, 6.54, 22.66], [-5.05, 5.94, 22.13], [-4.96, 9.13, 34.4], [-8.41, 8.27, 34.21], [-6.88, 6.98, 31.41], [-6.5, 10.4, 31.57], [-4.96, 9.12, 28.6], [-8.42, 8.27, 28.6], [-6.83, 7.03, 25.72], [-6.6, 10.41, 25.72], [-4.79, 9.25, 23.03], [-8.42, 8.27, 22.79]], "relaxed_positions_A": [[-8.64, 12.83, 6.56], [-10.56, 14.97, 7.16], [-12.48, 10.69, 8.74], [-14.39, 12.83, 9.45], [-12.47, 10.69, 11.74], [-10.55, 12.83, 12.42], [-12.47, 12.83, 14.02], [-10.55, 14.97, 14.7], [-8.58, 12.86, 17.01], [-10.54, 15.0, 17.69], [-12.43, 10.74, 19.21], [-14.37, 12.87, 20.06], [-4.8, 8.56, 6.56], [-6.72, 10.69, 7.16], [-4.8, 10.69, 8.74], [-6.72, 12.83, 9.45], [-4.8, 10.69, 11.74], [-6.71, 8.55, 12.42], [-8.63, 8.55, 14.02], [-6.71, 10.69, 14.7], [-4.85, 8.52, 16.99], [-6.7, 10.69, 17.69], [-4.84, 10.63, 19.28], [-6.6, 12.91, 20.0], [-8.64, 8.56, 6.56], [-10.56, 10.69, 7.16], [-8.64, 10.69, 8.74], [-10.55, 12.83, 9.45], [-8.63, 10.69, 11.74], [-6.71, 12.83, 12.42], [-8.63, 12.83, 14.02], [-10.55, 10.69, 14.7], [-8.63, 8.56, 17.02], [-10.5, 10.73, 17.69], [-8.55, 10.74, 19.3], [-10.46, 12.84, 19.88], [-0.97, 4.28, 6.56], [-2.89, 6.42, 7.16], [-0.96, 6.42, 8.74], [-2.88, 8.55, 9.45], [-0.96, 6.41, 11.74], [-2.88, 4.28, 12.42], [-4.8, 4.28, 14.02], [-2.88, 6.41, 14.7], [-0.97, 4.26, 17.0], [-2.9, 6.38, 17.65], [-1.03, 6.39, 19.26], [-2.93, 8.5, 19.88], [-4.8, 4.28, 6.56], [-6.72, 6.42, 7.16], [-4.8, 6.42, 8.74], [-6.72, 8.55, 9.45], [-4.8, 6.41, 11.74], [-2.88, 8.55, 12.42], [-4.8, 8.55, 14.02], [-6.71, 6.41, 14.7], [-4.83, 4.25, 16.98], [-6.77, 6.37, 17.67], [-4.85, 6.37, 19.17], [-6.77, 8.46, 20.0], [-12.48, 12.83, 6.56], [0.95, 2.14, 7.16], [-12.48, 14.97, 8.74], [0.96, 4.28, 9.45], [-12.47, 14.97, 11.74], [-14.39, 12.83, 12.42], [2.88, 4.28, 14.02], [0.96, 2.14, 14.7], [-12.45, 12.86, 17.02], [0.98, 2.14, 17.71], [-12.42, 14.99, 19.33], [0.92, 4.3, 19.94], [2.87, 4.28, 6.56], [0.95, 6.42, 7.16], [-0.96, 2.14, 8.74], [-2.88, 4.28, 9.45], [-0.96, 2.14, 11.74], [0.96, 4.28, 12.42], [-0.96, 4.28, 14.02], [0.96, 6.41, 14.7], [2.88, 4.28, 17.02], [0.94, 6.4, 17.69], [-0.97, 2.14, 19.21], [-2.95, 4.26, 19.96], [-8.04, 11.68, 34.46], [-11.49, 10.83, 34.27], [-9.96, 9.54, 31.47], [-9.58, 12.96, 31.63], [-8.05, 11.68, 28.66], [-11.5, 10.82, 28.66], [-10.04, 9.46, 25.72], [-9.66, 12.89, 25.83], [-8.38, 11.56, 22.87], [-11.9, 10.77, 22.13], [-11.11, 14.25, 34.46], [-14.56, 13.4, 34.27], [-13.03, 12.1, 31.47], [-12.65, 15.53, 31.63], [-11.11, 14.24, 28.66], [-14.57, 13.39, 28.66], [-13.03, 12.05, 25.75], [-12.53, 15.5, 25.97], [-11.37, 14.26, 22.97], [-14.69, 13.34, 23.15], [1.17, 3.99, 34.46], [-2.28, 3.13, 34.27], [-0.76, 1.84, 31.47], [-0.37, 5.26, 31.63], [1.16, 3.98, 28.66], [-2.29, 3.13, 28.66], [-0.76, 1.9, 25.91], [-0.39, 5.43, 25.9], [1.21, 3.92, 23.45], [-1.52, 2.52, 22.08], [-1.9, 6.55, 34.46], [-5.35, 5.7, 34.27], [-3.82, 4.41, 31.47], [-3.44, 7.83, 31.63], [-1.91, 6.55, 28.66], [-5.36, 5.69, 28.66], [-3.74, 4.55, 25.61], [-3.23, 7.9, 25.81], [-1.45, 6.56, 22.7], [-5.04, 6.0, 22.1], [-4.97, 9.12, 34.46], [-8.42, 8.26, 34.27], [-6.89, 6.97, 31.47], [-6.51, 10.39, 31.63], [-4.98, 9.11, 28.66], [-8.43, 8.26, 28.66], [-6.82, 7.03, 25.77], [-6.62, 10.4, 25.72], [-4.77, 9.29, 23.05], [-8.33, 8.3, 22.85]], "largest_force_eV_per_A": 0.033}, "notes_on_the_results": {"warnings": ["The joined cell has rearranged, moving an atom of Tl in SrTl by 1.3 Å, and another search could end elsewhere."]}, "run_times": ["structure search with the learned potential PET-MAD and D3 (134 atoms): 129 s on 16 vCPUs (AMD EPYC).", "r²SCAN+rVV10 relaxation of a slab in our DFT code, 2 runs (84 to 134 atoms): 375 to 2,114 s each on 16 vCPUs (Intel Xeon).", "r²SCAN+rVV10 single point of a slab in our DFT code, 2 runs (84 to 134 atoms): 461 to 1,801 s each on 16 vCPUs (Intel Xeon).", "r²SCAN+rVV10 relaxation of a slab in our DFT code (50 atoms): 44 s on 16 vCPUs (AMD EPYC).", "r²SCAN+rVV10 single point of a slab in our DFT code (50 atoms): 42 s on 16 vCPUs (AMD EPYC)."]}